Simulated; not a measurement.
{"formula": "Ca2GaRuO6", "space_group": "P2_1/c", "property": "surface energy and band edges", "of": {"face": "(1 0 -1)", "termination": "half a plane of O, with half a plane of O at 0.49 Å and O at 1.12 Å beneath it as cut"}, "method": {"name": "r²SCAN on a slab, with HSE06 for the band edges that are marked so", "program": "dft", "known_error": "Magnets with a gap are untested, and on ten faces of other crystals ionisation energies were on average 0.8 eV too low in r²SCAN and 0.4 eV off in HSE06, and up to 1.7 and 1.1 too low."}, "notes": ["The slab was started in the crystal's magnetic order, and no other was tried at the face.", "The band edges are the crystal's own, and leave out the face's states in the gap.", "The moments are sizes, for each element's outermost atoms, however deep those lie. Each is within a sphere whose radius is about 0.4 of its atom's shortest bond, so a change in that bond at the face changes the value by that alone.", "The cut isn't flat, but goes round some atoms.", "The cut breaks 19.2 Ca–O (2.32 to 2.65 Å) and 9.6 Ga–O (1.98 to 1.99 Å) bonds per nm², for the two new faces together.", "The slab's atoms weren't shaken in DFT, so any distortion that orders the orbitals at the face may have been missed. In our tests with a U on six faces whose ions have a choice of orbitals, shaking lowered two surface energies, by 12 and 23%.", "The slab is bare and stoichiometric. A learned potential (PET-OMat) chose its cut and starting positions, from which r²SCAN relaxed it, with its middle held. A reconstruction may have been missed.", "The remaining notes are on the crystal's structure and ground state.", "r²SCAN can choose the wrong magnetic order, or give one to a crystal that really has none."], "caution": "Some of these results are doubtful; see the notes after them.", "values": {"surface_energy_J_per_m2": 1.43, "ionisation_energy_eV": 6.12, "electron_affinity_eV": 5.04, "ionisation_energy_hse06_eV": 7.13, "electron_affinity_hse06_eV": 4.78, "gap_at_face_eV": 0.31, "filled_surface_states_above_valence_top_eV": 0.76, "tensile_surface_stress_averaged_over_directions_N_per_m": 1.2, "outer_atoms_move_out_from_slab_middle_A": {"O": -0.16}, "moment_within_spheres_of_topmost_atoms_μB": {"Ru": 1.31}, "their_moment_within_spheres_in_the_crystal_μB": {"Ru": 1.55}}, "structure": {"cell": {"a": 5.35, "b": 5.465, "c": 9.299, "beta": 125.12}, "sites": [["Ca", "4e", 0.2605, 0.0502, 0.7491], ["Ga", "2a", 0, 0, 0], ["Ru", "2d", 0.5, 0, 0.5], ["O", "4e", 0.1662, 0.0219, 0.2511], ["O", "4e", 0.2498, 0.7047, 0.0436], ["O", "4e", 0.3425, 0.2083, 0.0447]], "relaxed_in": "r²SCAN", "starting_structure": "a calculated one from the Alexandria database", "slab": {"atoms": 120, "thickness_A": 16.0, "surface_cell": {"a": 7.61, "b": 10.93, "gamma": 90.0}}}, "ground_state": {"method": "r²SCAN", "program": "dft", "energy_above_hull_meV_per_atom": 0, "magnetic_order": "antiferromagnetic"}, "notes_on_the_results": {"notes": ["The surface stress isn't converged with thickness: a thinner slab gives 0.9 N/m.", "Another cut of this face gives 1.44 J/m².", "The remaining notes are on the crystal's structure and ground state.", "Without a U, the gap in r²SCAN of a compound with moments on an open d shell can be several times too narrow.", "The ground state leaves out spin–orbit coupling, which is strong on Ru, and can change or remove the moments, and with them the order and any gap."]}, "run_times": {"this_property": ["The learned potential PET-OMat, first guess at the structure, which DFT may not use (40 atoms): 7 s on 4 vCPUs (Intel Xeon).", "The learned potential PET-OMat, screening and relaxations of candidate slabs, 4 runs: from 2.8 min (at most 96 atoms, 1 face) to 13 min (at most 200 atoms, 8 faces) on 16 vCPUs, summing to 23 min.", "r²SCAN relaxation in a fixed cell, 8 runs (spin-polarised, cell with vacuum): from 56 s (80 atoms, 6 k-points, 6 steps) to 6.5 min (120 atoms, 9 k-points, 6 steps) on 16 vCPUs, summing to 29 min.", "r²SCAN single point, 18 runs (spin-polarised): from 14 s (40 atoms, 30 k-points) to 4.5 min (120 atoms, 16 k-points, cell with vacuum) on 16 vCPUs, summing to 29 min.", "r²SCAN single point with band energies, 5 runs (spin-polarised): from 12 s (40 atoms, 16 k-points, bands at 1 k-point) to 8.0 min (120 atoms, 16 k-points, bands at 20 k-points, cell with vacuum) on 16 vCPUs (AMD EPYC), summing to 30 min.", "HSE06 single point (40 atoms, 16 k-points, spin-polarised): 74 s on 16 vCPUs (AMD EPYC).", "HSE06 single point, 4 runs (80 atoms, spin-polarised, cell with vacuum): from 6.2 min (4 k-points) to 22 min (9 k-points) on 16 vCPUs, summing to 58 min.", "Together these used 45 vCPU-hours.", "These runs were for 4 cuts of its faces together."]}}